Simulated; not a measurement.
{"formula": "Ag2CrO4", "space_group": "Pnma", "property": "infrared spectrum", "method": {"name": "r²SCAN, from the harmonic vibrations at Γ and the Born charges", "program": "dft", "known_error": "In our tests of r²SCAN on 200 measured infrared and Raman lines of 41 crystals, half of the frequencies were within 1.6% and nine in ten within 7%, soft ones worst, but no intensity was compared with a measurement."}, "notes": ["By symmetry, the optical modes are 11Ag + 7B1g + 11B2g + 7B3g, seen in Raman spectra alone; 13B1u + 9B2u + 13B3u, seen in infrared spectra alone; and 10Au, seen in neither.", "Only a few kinds of bond are examined in naming a mode's motion, so it may also stretch others.", "The lines are at their harmonic, transverse frequencies. Stability away from Γ wasn't calculated. Intensities are areas, averaged over directions and for a mole of the formula as it's written. A relative one has the largest as 100, and is null where symmetry forbids the line. Brackets give the direction of the field that is absorbed. Only the main shares of the kinetic energy are given.", "The remaining notes are on the crystal's structure and ground state.", "The gap in r²SCAN is typically 20 to 30% too narrow, by our tests."], "caution": "Some of these results are doubtful; see the notes after them.", "values": {"infrared_active_lines": 35, "strongest_line_cm-1": 850, "its_intensity_km_per_mol": 1332, "total_intensity_km_per_mol": 3785, "highest_polar_longitudinal_frequency_cm-1": 911, "lines": [{"frequency_cm-1": 10, "symmetry": "B3g", "relative_intensity": null, "raman_active": true, "kinetic_energy": "Ag 53%, O 28%, Cr 19%"}, {"frequency_cm-1": 35, "symmetry": "Au", "relative_intensity": null, "raman_active": false, "kinetic_energy": "Ag 96%"}, {"frequency_cm-1": 36, "symmetry": "B1g", "relative_intensity": null, "raman_active": true, "kinetic_energy": "Ag 70%, O 18%"}, {"frequency_cm-1": 37, "symmetry": "B1u (∥ c)", "relative_intensity": 0, "raman_active": false, "kinetic_energy": "Ag 89%"}, {"frequency_cm-1": 41, "symmetry": "Ag", "relative_intensity": null, "raman_active": true, "kinetic_energy": "Ag 94%"}, {"frequency_cm-1": 41, "symmetry": "B2u (∥ b)", "relative_intensity": 0, "raman_active": false, "kinetic_energy": "Ag 95%"}, {"frequency_cm-1": 45, "symmetry": "Au", "relative_intensity": null, "raman_active": false, "kinetic_energy": "Ag 81%"}, {"frequency_cm-1": 47, "symmetry": "B3u (∥ a)", "relative_intensity": 0, "raman_active": false, "kinetic_energy": "Ag 90%"}, {"frequency_cm-1": 48, "symmetry": "Au", "relative_intensity": null, "raman_active": false, "kinetic_energy": "Ag 74%, O 23%"}, {"frequency_cm-1": 49, "symmetry": "B3u (∥ a)", "relative_intensity": 0, "raman_active": false, "kinetic_energy": "Ag 70%, O 16%"}, {"frequency_cm-1": 50, "symmetry": "B2g", "relative_intensity": null, "raman_active": true, "kinetic_energy": "Ag 94%"}, {"frequency_cm-1": 55, "symmetry": "Ag", "relative_intensity": null, "raman_active": true, "kinetic_energy": "Ag 70%, O 17%"}, {"frequency_cm-1": 57, "symmetry": "B1u (∥ c)", "relative_intensity": 0, "raman_active": false, "kinetic_energy": "Ag 79%"}, {"frequency_cm-1": 57, "symmetry": "B2u (∥ b)", "relative_intensity": 0, "raman_active": false, "kinetic_energy": "Ag 85%"}, {"frequency_cm-1": 65, "symmetry": "B2g", "relative_intensity": null, "raman_active": true, "kinetic_energy": "Ag 86%"}, {"frequency_cm-1": 66, "symmetry": "B3u (∥ a)", "relative_intensity": 2, "raman_active": false, "kinetic_energy": "Ag 60%, O 26%"}, {"frequency_cm-1": 77, "symmetry": "B1u (∥ c)", "relative_intensity": 0, "raman_active": false, "kinetic_energy": "Ag 75%"}, {"frequency_cm-1": 79, "symmetry": "B3u (∥ a)", "relative_intensity": 0, "raman_active": false, "kinetic_energy": "Ag 90%"}, {"frequency_cm-1": 80, "symmetry": "B2u (∥ b)", "relative_intensity": 0, "raman_active": false, "kinetic_energy": "Ag 58%, O 37%"}, {"frequency_cm-1": 84, "symmetry": "Au", "relative_intensity": null, "raman_active": false, "kinetic_energy": "Ag 66%, O 24%"}, {"frequency_cm-1": 98, "symmetry": "B1u (∥ c)", "relative_intensity": 1, "raman_active": false, "kinetic_energy": "Ag 87%"}, {"frequency_cm-1": 104, "symmetry": "B3g", "relative_intensity": null, "raman_active": true, "kinetic_energy": "O 62%, Ag 20%, Cr 18%"}, {"frequency_cm-1": 119, "symmetry": "Ag", "relative_intensity": null, "raman_active": true, "kinetic_energy": "O 47%, Cr 40%", "motion": "shifts CrO₄ groups"}, {"frequency_cm-1": 124, "symmetry": "Ag", "relative_intensity": null, "raman_active": true, "kinetic_energy": "O 40%, Cr 39%, Ag 21%", "motion": "shifts CrO₄ groups"}, {"frequency_cm-1": 127, "symmetry": "B3u (∥ a)", "relative_intensity": 2, "raman_active": false, "kinetic_energy": "Ag 76%, O 17%"}, {"frequency_cm-1": 131, "symmetry": "B2g", "relative_intensity": null, "raman_active": true, "kinetic_energy": "O 47%, Cr 40%", "motion": "shifts CrO₄ groups"}, {"frequency_cm-1": 134, "symmetry": "B1u (∥ c)", "relative_intensity": 2, "raman_active": false, "kinetic_energy": "Ag 63%, O 23%"}, {"frequency_cm-1": 134, "symmetry": "Au", "relative_intensity": null, "raman_active": false, "kinetic_energy": "O 69%, Ag 30%", "motion": "turns CrO₄ groups"}, {"frequency_cm-1": 136, "symmetry": "B1g", "relative_intensity": null, "raman_active": true, "kinetic_energy": "O 89%", "motion": "turns CrO₄ groups"}, {"frequency_cm-1": 139, "symmetry": "B2u (∥ b)", "relative_intensity": 0, "raman_active": false, "kinetic_energy": "Ag 52%, O 46%"}, {"frequency_cm-1": 144, "symmetry": "B2g", "relative_intensity": null, "raman_active": true, "kinetic_energy": "O 74%, Cr 24%", "motion": "stretches Ag–O"}, {"frequency_cm-1": 147, "symmetry": "B1u (∥ c)", "relative_intensity": 1, "raman_active": false, "kinetic_energy": "O 83%", "motion": "turns CrO₄ groups"}, {"frequency_cm-1": 153, "symmetry": "B3g", "relative_intensity": null, "raman_active": true, "kinetic_energy": "O 88%", "motion": "turns CrO₄ groups"}, {"frequency_cm-1": 155, "symmetry": "B3u (∥ a)", "relative_intensity": 1, "raman_active": false, "kinetic_energy": "O 79%, Ag 16%", "motion": "turns CrO₄ groups"}, {"frequency_cm-1": 160, "symmetry": "B2g", "relative_intensity": null, "raman_active": true, "kinetic_energy": "O 73%, Cr 21%"}, {"frequency_cm-1": 168, "symmetry": "Ag", "relative_intensity": null, "raman_active": true, "kinetic_energy": "O 98%", "motion": "turns CrO₄ groups"}, {"frequency_cm-1": 175, "symmetry": "B2u (∥ b)", "relative_intensity": 3, "raman_active": false, "kinetic_energy": "O 53%, Ag 29%, Cr 18%"}, {"frequency_cm-1": 178, "symmetry": "B1g", "relative_intensity": null, "raman_active": true, "kinetic_energy": "O 68%, Cr 26%", "motion": "shifts CrO₄ groups"}, {"frequency_cm-1": 180, "symmetry": "B1u (∥ c)", "relative_intensity": 2, "raman_active": false, "kinetic_energy": "O 36%, Cr 33%, Ag 30%", "motion": "shifts CrO₄ groups"}, {"frequency_cm-1": 183, "symmetry": "Au", "relative_intensity": null, "raman_active": false, "kinetic_energy": "O 47%, Ag 33%, Cr 21%", "motion": "stretches Ag–O"}, {"frequency_cm-1": 193, "symmetry": "B3u (∥ a)", "relative_intensity": 0, "raman_active": false, "kinetic_energy": "O 37%, Cr 33%, Ag 30%", "motion": "shifts CrO₄ groups"}, {"frequency_cm-1": 231, "symmetry": "B1g", "relative_intensity": null, "raman_active": true, "kinetic_energy": "O 76%, Ag 18%", "motion": "turns CrO₄ groups"}, {"frequency_cm-1": 242, "symmetry": "B3g", "relative_intensity": null, "raman_active": true, "kinetic_energy": "O 74%", "motion": "turns CrO₄ groups"}, {"frequency_cm-1": 243, "symmetry": "Au", "relative_intensity": null, "raman_active": false, "kinetic_energy": "O 72%, Ag 16%", "motion": "turns CrO₄ groups"}, {"frequency_cm-1": 254, "symmetry": "B2u (∥ b)", "relative_intensity": 0, "raman_active": false, "kinetic_energy": "O 81%", "motion": "turns CrO₄ groups"}, {"frequency_cm-1": 341, "symmetry": "Au", "relative_intensity": null, "raman_active": false, "kinetic_energy": "O 98%", "motion": "bends CrO₄ groups"}, {"frequency_cm-1": 342, "symmetry": "B3g", "relative_intensity": null, "raman_active": true, "kinetic_energy": "O 100%", "motion": "bends CrO₄ groups"}, {"frequency_cm-1": 343, "symmetry": "B2u (∥ b)", "relative_intensity": 0, "raman_active": false, "kinetic_energy": "O 98%", "motion": "bends CrO₄ groups"}, {"frequency_cm-1": 343, "symmetry": "B1g", "relative_intensity": null, "raman_active": true, "kinetic_energy": "O 100%", "motion": "bends CrO₄ groups"}, {"frequency_cm-1": 343, "symmetry": "Ag", "relative_intensity": null, "raman_active": true, "kinetic_energy": "O 96%", "motion": "bends CrO₄ groups"}, {"frequency_cm-1": 344, "symmetry": "B2g", "relative_intensity": null, "raman_active": true, "kinetic_energy": "O 91%", "motion": "bends CrO₄ groups"}, {"frequency_cm-1": 347, "symmetry": "B3u (∥ a)", "relative_intensity": 0, "raman_active": false, "kinetic_energy": "O 93%", "motion": "bends CrO₄ groups"}, {"frequency_cm-1": 357, "symmetry": "B2g", "relative_intensity": null, "raman_active": true, "kinetic_energy": "O 84%, Cr 16%", "motion": "bends CrO₄ groups"}, {"frequency_cm-1": 357, "symmetry": "B1u (∥ c)", "relative_intensity": 0, "raman_active": false, "kinetic_energy": "O 91%", "motion": "bends CrO₄ groups"}, {"frequency_cm-1": 364, "symmetry": "B1g", "relative_intensity": null, "raman_active": true, "kinetic_energy": "O 83%, Cr 17%", "motion": "bends CrO₄ groups"}, {"frequency_cm-1": 365, "symmetry": "B3u (∥ a)", "relative_intensity": 0, "raman_active": false, "kinetic_energy": "O 77%, Cr 22%", "motion": "bends CrO₄ groups"}, {"frequency_cm-1": 370, "symmetry": "Ag", "relative_intensity": null, "raman_active": true, "kinetic_energy": "O 83%, Cr 17%", "motion": "bends CrO₄ groups"}, {"frequency_cm-1": 375, "symmetry": "B1u (∥ c)", "relative_intensity": 0, "raman_active": false, "kinetic_energy": "O 79%, Cr 21%", "motion": "bends CrO₄ groups"}, {"frequency_cm-1": 378, "symmetry": "B3g", "relative_intensity": null, "raman_active": true, "kinetic_energy": "O 80%, Cr 19%", "motion": "bends CrO₄ groups"}, {"frequency_cm-1": 385, "symmetry": "Ag", "relative_intensity": null, "raman_active": true, "kinetic_energy": "O 88%", "motion": "bends CrO₄ groups"}, {"frequency_cm-1": 387, "symmetry": "B2u (∥ b)", "relative_intensity": 1, "raman_active": false, "kinetic_energy": "O 80%, Cr 19%", "motion": "bends CrO₄ groups"}, {"frequency_cm-1": 392, "symmetry": "Au", "relative_intensity": null, "raman_active": false, "kinetic_energy": "O 84%", "motion": "bends CrO₄ groups"}, {"frequency_cm-1": 395, "symmetry": "B1u (∥ c)", "relative_intensity": 0, "raman_active": false, "kinetic_energy": "O 91%", "motion": "bends CrO₄ groups"}, {"frequency_cm-1": 408, "symmetry": "B2g", "relative_intensity": null, "raman_active": true, "kinetic_energy": "O 87%", "motion": "bends CrO₄ groups"}, {"frequency_cm-1": 412, "symmetry": "B3u (∥ a)", "relative_intensity": 0, "raman_active": false, "kinetic_energy": "O 89%", "motion": "bends CrO₄ groups"}, {"frequency_cm-1": 800, "symmetry": "Ag", "relative_intensity": null, "raman_active": true, "kinetic_energy": "O 71%, Cr 29%", "motion": "stretches Cr–O antisymmetrically"}, {"frequency_cm-1": 814, "symmetry": "B2g", "relative_intensity": null, "raman_active": true, "kinetic_energy": "O 96%", "motion": "stretches Cr–O"}, {"frequency_cm-1": 816, "symmetry": "B1u (∥ c)", "relative_intensity": 0, "raman_active": false, "kinetic_energy": "O 81%, Cr 19%", "motion": "stretches Cr–O"}, {"frequency_cm-1": 819, "symmetry": "B3u (∥ a)", "relative_intensity": 36, "raman_active": false, "kinetic_energy": "O 83%, Cr 17%", "motion": "stretches Cr–O"}, {"frequency_cm-1": 839, "symmetry": "Ag", "relative_intensity": null, "raman_active": true, "kinetic_energy": "O 90%", "motion": "stretches Cr–O"}, {"frequency_cm-1": 842, "symmetry": "B1u (∥ c)", "relative_intensity": 0, "raman_active": false, "kinetic_energy": "O 85%", "motion": "stretches Cr–O"}, {"frequency_cm-1": 842, "symmetry": "B3u (∥ a)", "relative_intensity": 40, "raman_active": false, "kinetic_energy": "O 83%, Cr 17%", "motion": "stretches Cr–O"}, {"frequency_cm-1": 846, "symmetry": "Ag", "relative_intensity": null, "raman_active": true, "kinetic_energy": "O 67%, Cr 33%", "motion": "stretches Cr–O antisymmetrically"}, {"frequency_cm-1": 850, "symmetry": "B2u (∥ b)", "relative_intensity": 100, "raman_active": false, "kinetic_energy": "O 68%, Cr 32%", "motion": "stretches Cr–O antisymmetrically"}, {"frequency_cm-1": 855, "symmetry": "B1u (∥ c)", "relative_intensity": 82, "raman_active": false, "kinetic_energy": "O 66%, Cr 34%", "motion": "stretches Cr–O antisymmetrically"}, {"frequency_cm-1": 862, "symmetry": "Au", "relative_intensity": null, "raman_active": false, "kinetic_energy": "O 67%, Cr 33%", "motion": "stretches Cr–O antisymmetrically"}, {"frequency_cm-1": 865, "symmetry": "B2g", "relative_intensity": null, "raman_active": true, "kinetic_energy": "O 66%, Cr 34%", "motion": "stretches Cr–O antisymmetrically"}, {"frequency_cm-1": 865, "symmetry": "B3g", "relative_intensity": null, "raman_active": true, "kinetic_energy": "O 68%, Cr 32%", "motion": "stretches Cr–O antisymmetrically"}, {"frequency_cm-1": 874, "symmetry": "B3u (∥ a)", "relative_intensity": 5, "raman_active": false, "kinetic_energy": "O 67%, Cr 33%", "motion": "stretches Cr–O antisymmetrically"}, {"frequency_cm-1": 874, "symmetry": "B1g", "relative_intensity": null, "raman_active": true, "kinetic_energy": "O 67%, Cr 33%", "motion": "stretches Cr–O antisymmetrically"}, {"frequency_cm-1": 888, "symmetry": "B2g", "relative_intensity": null, "raman_active": true, "kinetic_energy": "O 71%, Cr 29%", "motion": "stretches Cr–O antisymmetrically"}]}, "structure": {"cell": {"a": 10.028, "b": 6.942, "c": 5.51}, "sites": [["Ag", "4a", 0, 0, 0], ["Ag", "4c", 0.1355, 0.25, 0.5086], ["Cr", "4c", 0.3176, 0.25, 0.0223], ["O", "4c", 0.1534, 0.25, 0.0782], ["O", "4c", 0.3496, 0.25, 0.729], ["O", "8d", 0.1152, 0.5566, 0.6482]], "relaxed_in": "r²SCAN", "starting_structure": "a measured one from the Crystallography Open Database"}, "ground_state": {"method": "r²SCAN", "program": "dft", "energy_above_hull_meV_per_atom": 0, "magnetic_order": "none"}, "notes_on_the_results": {"notes": ["The second strongest line, at 855 cm⁻¹, is 82% as strong as the strongest, so a small error could make them change places.", "The Born charges, as means over directions and each element's atoms, are 1.19 for Ag, 3.74 for Cr and −1.53 for O. A line's dipole needn't follow from the mean Born charges, since their principal values run from −3.49 to −0.51 for O.", "The lowest vibration at Γ, at 10 cm⁻¹, is too near zero to tell whether the crystal would distort."]}, "run_times": {"this_property": ["r²SCAN DFPT Γ-point phonons, permittivity and Born charges with their ground state (28 atoms, 54 k-points, further k-points of its own for the field's response): 1.8 min on 16 vCPUs (AMD EPYC)."]}}